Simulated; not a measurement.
{"formula": "Ta3Pd2Pt2", "space_group": "Cmmm", "property": "optical response and colour of a metal", "method": {"name": "r²SCAN", "program": "dft", "known_error": "In our tests on 21 metals, its reflectance near 633 nm missed the measured one by 4 percentage points in the median, but by 19 to 28 in copper, TiN and AuAl₂, and in an earlier test by 38 in VN."}, "notes": ["The spectrum is that of independent particles, without local fields or spin–orbit coupling. The free electrons' damping isn't calculated, but taken as 0.1 eV. The transitions between bands are smeared by 0.1 eV, and their lifetimes, which would smooth peaks and dips, are left out.", "A reflectance is a flat surface's at normal incidence, and the colour is that of its mirror reflection in daylight. They and ε are means over polarisations. The film is free-standing and has that mean ε, and the sunlight is AM1.5G. The sphere is far smaller than the wavelength, and a value for a range is a mean over photon energy.", "The lowest plasmon is taken as the first energy at which ε₁ rises through zero with an ε₂ under 2, or under 5 if that zero is sharp. The strongest peak of energy loss can lie far higher. Over 8 eV ε₁ often grazes zero, so the plasmon can be many eV wide, and another zero could have counted. Its energy hasn't been tested against measurement."], "values": {"unscreened_plasma_energy_of_free_electrons_eV": 5.06, "least_unscreened_plasma_energy_over_polarisations_eV": 2.73, "polarisation_of_plasmon_and_onset": "along c", "lowest_plasmon_eV": 13.94, "interband_onset_eV": null, "reflectance_percent": {"450 nm": 53, "550 nm": 58, "633 nm": 61, "650 nm": 62}, "permittivity_at_633_nm": {"ε1": -5.6, "ε2": 25}, "interband_ε2": {"0.5 eV": 77, "0.75 eV": 59, "1 eV": 44, "1.25 eV": 38, "1.5 eV": 32, "2 eV": 24, "3 eV": 15, "5 eV": 12}, "plasmonic_quality_−ε1/ε2_at_633_nm": 0.23, "colour_CIELAB": {"L*": 81, "a*": -1, "b*": 5, "C*": 5}, "sunlight_absorbed_by_an_opaque_piece_percent": 36, "daylight_through_a_10_nm_film_percent": 20, "width_of_hyperbolic_range_eV": 0.0, "absorption_of_a_small_sphere_in_water_um2_per_um3": {"400 to 700 nm": 14, "700 to 1350 nm": 4.1}, "mean_interband_ε2_from_800_to_2500_nm": 48}, "structure": {"cell": {"a": 4.127, "b": 19.531, "c": 2.777}, "sites": [["Ta", "2a", 0, 0, 0], ["Ta", "4i", 0, 0.1482, 0], ["Pd", "4j", 0, 0.2903, 0.5], ["Pt", "4j", 0, 0.4287, 0.5]], "relaxed_in": "r²SCAN", "starting_structure": "a calculated one from the Alexandria database"}, "ground_state": {"method": "r²SCAN", "program": "dft", "energy_above_hull_meV_per_atom": 99, "magnetic_order": "none"}, "notes_on_the_results": {"notes": ["The free electrons' plasma energy is 5.06 eV (5.1 along a, 2.7 along b and 6.6 along c). The plasmon is given for light polarised along c, where the crystal conducts best. That polarisation's ε₁ first rises through zero at 3.58 eV, but with an ε₂ of 13 that is too damped to count as a plasmon. The lowest zero that is sharp, or has little loss, is the plasmon at 13.94 eV.", "For light polarised along c, the ε₂ of the transitions between bands is already over 1 at 0.3 eV, the lowest energy that is looked at, so no onset is given. A clear window, in which it stays under 1 just above the plasmon, is looked for only where the plasmon lies under 5 eV.", "At 633 nm, by axis, ε is −2.6 + 16i along a, −5.4 + 30i along b and −8.9 + 29i along c. Depending on the polarisation, it reflects 53% along a, 63% along b and 65% along c, a contrast of 12 points.", "The absorption of a small sphere of it in water has no strong, clear peak between 0.5 and 5 eV, but rises to 45 μm² per μm³ by 5 eV. The sphere's plasmon needs ε₁ near −3.5 and a small ε₂.", "From 2.53 eV to 4.79 eV, ε₁ is negative for one polarisation and positive for another, and that is the widest of several such stretches. But to count as hyperbolic it has to be larger in size than ε₂ in both, and no such range is 0.05 eV wide. Within that stretch it comes nearest at 2.84 eV, where ε is 3.0 + 13i along a, −1.7 + 22i along b and −5.6 + 14i along c."]}, "run_times": {"this_property": ["r²SCAN single point with independent-particle optics (7 atoms, 576 k-points, 144-point k-mesh for the optics, 128 bands, k·p interpolation between the k-points): 2.2 min on 4 vCPUs (Intel Xeon)."]}}